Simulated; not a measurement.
{"formula": "Cs2PbBr2F2", "space_group": "I4/mmm", "property": "Bader charges", "method": {"name": "r²SCAN+rVV10, with Bader's analysis of the density", "program": "our DFT code", "known_error": "In our tests on over 100 crystals, our DFT code's and VASP's mean charges of an element differed by 0.01 e in the median, and by about 0.3 e at most, in perchlorates, where our DFT code's match a calculation with all the electrons."}, "notes": ["A Bader charge is not an oxidation state: in a salt it's usually smaller, and in an alloy it also counts how the atoms share the space.", "Our own script averages the atoms' charges, and gives any maximum of the density on a bond between two like atoms of a non-metal or metalloid to those atoms.", "The values leave out spin–orbit coupling.", "The remaining notes are on the crystal's structure and ground state.", "Without spin–orbit coupling, the gap in r²SCAN+rVV10 of a halide of Tl or Pb is typically about 10% too narrow.", "With spin–orbit coupling a gap in r²SCAN+rVV10 is usually too narrow, so it needn't be nearer the real one than the gap without."], "values": {"mean_charges_e": {"Cs": 0.85, "Pb": 1.43, "Br": -0.74, "F": -0.83}, "mean_basin_volumes_Å3": {"Cs": 35.9, "Pb": 22.3, "Br": 42.6, "F": 16.8}}, "structure": {"cell": {"a": 4.929, "c": 17.57}, "sites": [["Cs", "4e", 0, 0, 0.3763], ["Pb", "2a", 0, 0, 0], ["Br", "4e", 0, 0, 0.1718], ["F", "4c", 0, 0.5, 0]], "relaxed_in": "r²SCAN+rVV10", "starting_structure": "a calculated one from the Alexandria database"}, "ground_state": {"method": "r²SCAN+rVV10", "program": "our DFT code", "energy_above_hull_meV_per_atom": 40, "magnetic_order": "none"}, "run_times": {"this_property": ["Our DFT code, r²SCAN+rVV10 single point with Bader charges (7 atoms, 243 k-points): 14 s on 4 vCPUs (Intel Xeon)."]}}